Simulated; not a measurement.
{"formula": "ZnGa2Se4", "space_group": "P-42m", "property": "point defect", "of": {"defect": "Pm on Zn's site"}, "method": {"name": "r²SCAN supercell at one k-point, searched from several starting structures in PBEsol, corrected for its size, and set against HSE06's band edges, with the 4f electrons of Pm held in the core, as many as Pm³⁺ has", "program": "VASP 6.6.1, with our DFT code for the band edges and the permittivity, and pydefect 0.10.1 for the correction", "known_error": "This sort of defect wasn't checked systematically, but donors' levels deeper than 0.1 eV were 0.4 eV from measured ones on average, and anion vacancies' 0.6 eV; any level at which the 4f shell of Pm gains or loses an electron is missing, and so is any charge that needs one; formation energies were 0.5 eV off for Schottky and Frenkel pairs, nearly all in halides, and a like calculation of neutral oxygen vacancies was 0.8 eV off."}, "notes": ["Charges from +1 to −1 were calculated, in a supercell of 56 atoms whose images lie 11.3 Å apart. There, at one mean-value k-point, away from Γ, VASP relaxed ten defect structures with PBEsol, and then, with r²SCAN, the best at each charge that the defect held. A relaxation stops, often at its first step in the second functional, once it is predicted to gain under 4 meV more in the first or 8 meV in the second, and that gain is counted. One that runs out of steps may have up to 50 meV left. The size correction (after Kumagai and Oba) uses a static permittivity of 9.9 to 10.2 by axis.", "The 4f electrons of Pm are held in the core, so any band edge, level or trapping that they would bring is left out.", "Only the nearest neighbours are listed, so longer bonds may be left out.", "The remaining notes are on the crystal's structure and ground state.", "The gap in r²SCAN is typically 20 to 30% too narrow, by our tests."], "caution": "The crystal's structure or ground state is in some doubt; see the notes after the results.", "structure": {"cell": {"a": 5.463, "c": 5.635}, "sites": [["Zn", "1a", 0, 0, 0], ["Ga", "2f", 0.5, 0, 0.5], ["Se", "4n", 0.2659, 0.2659, 0.2394]], "relaxed_in": "r²SCAN", "starting_structure": "a calculated one from the Alexandria database"}, "values": {"host_band_gap_eV": 2.17, "stable_charges": [1, 0], "transition_levels": [{"charges": "+1/0", "above_valence_band_eV": 2.15, "below_conduction_band_eV": 0.02, "kind": "shallow donor"}], "formation_energy_with_fermi_level_at_valence_band_top_eV": {"+1": 0.53, "0": 2.68, "-1": 5.12}, "formation_energy_with_fermi_level_in_mid_gap_eV": 1.61, "growth_for_these_energies": {"favours_the_defect": "most", "chemical_potentials_from_elements_at_0_K_eV": {"Pm": -4.4, "Zn": -1.07}, "in_equilibrium_with": ["solid Ga₇Se₁₀ (structure by analogy)", "solid GaSe from the Materials Project", "solid Pm₂Se₃ from the Materials Project"]}}, "ground_state": {"method": "r²SCAN", "program": "our DFT code", "energy_above_hull_meV_per_atom": 9, "magnetic_order": "none"}, "notes_on_the_results": {"notes": ["Aligned by the mean electrostatic potential, HSE06's valence-band top lies 0.29 eV below r²SCAN's, and its conduction-band bottom 0.22 eV above r²SCAN's, whose gap is 1.67 eV with the supercell's settings. Unless it is said below, a deep level stays put while those edges move, so its depth changes by that edge's shift.", "The level (+1/0) is shallow: no deeper state of its electron was found by a search that began in PBEsol, and a hydrogen-like model with a calculated band mass of 0.17 free-electron masses binds it by roughly 0.023 eV. No negative state was found to be stable in the gap (though the crossing (+1/−1) lies only 0.12 eV inside the conduction band).", "At a charge of +1, it has 4 Se at 2.77 Å, where Zn had 4 Se at 2.46 Å.", "At a charge of −1 it or the atoms near it can rearrange, but the best such structure that was found misses being stable by 0.27 eV where it comes nearest: it has 5 Se at 2.75 to 3.04 Å, where Zn had 4 Se at 2.46 Å, and lies 0.6 Å off the site, and one Se atom has moved 0.9 Å towards the defect's site.", "The remaining notes are on the crystal's structure and ground state.", "The crystal lies 9 meV per atom above another structure of this formula, one from the Materials Project in space group I-4."]}, "run_times": {"this_property": ["Our DFT code, r²SCAN single point (7 atoms, 54 k-points): 7 s on 4 vCPUs (Intel Xeon).", "Our DFT code, HSE06 single point with band energies, 2 runs (7 atoms, 54 k-points, bands at 1 k-point): 20 to 42 s each on 16 vCPUs.", "Our DFT code, r²SCAN single point with band energies (7 atoms, 108 k-points, bands at 4 k-points): 8 s on 4 vCPUs (Intel Xeon).", "Our DFT code, r²SCAN DFPT Γ-point phonons, permittivity and Born charges with their ground state (7 atoms, 5×5×5 k-mesh, further k-points of its own for the field's response): 29 s on 16 vCPUs (AMD EPYC).", "pydefect, finite-size charge corrections, 9 runs: 2 to 3 s each on 4 vCPUs (AMD EPYC), summing to 20 s.", "Its runs, timed or not, include those on the perfect crystal, and any on an element, but not those behind its hull of competing phases."]}}